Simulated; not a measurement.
{"formula": "C14H16O5", "space_group": "P-1", "property": "band gap", "method": {"name": "HSE06, without phonons or spin–orbit coupling, but for the values that name the coupling", "program": "dft", "known_error": "In our tests on crystals of molecules or rare-gas atoms, HSE06's gap was 2 to 4.6 eV narrower than our G₀W₀'s and 3.8 narrower than one measured band gap, though 0.3 above one edge of absorption."}, "notes": ["HSE06's band edges were sought on its k-mesh, at points where the ground state's bands lie at or near their edges, and where its own levels pointed to a narrower gap. So a place that symmetry doesn't fix is usually taken from those bands, and is only rough.", "Coordinates of k are in the reciprocal axes of the conventional cell."], "values": {"band_gap_eV": 4.44, "gap_type": "indirect, but nearly direct", "valence_top_at": "zone-boundary point k = (0.5, 0.5, 0)", "conduction_bottom_at": "near k = (−0.17, 0.43, 0.28)", "least_direct_gap_eV": 4.45, "least_direct_gap_at": "near k = (−0.11, 0.48, 0.11)", "band_gap_with_spin_orbit_eV": 4.44}, "structure": {"cell": {"a": 6.379, "b": 9.649, "c": 10.888, "alpha": 69.45, "beta": 84.65, "gamma": 72.94}, "sites": [["C", "2i", 0.0242, 0.253, 0.3768], ["C", "2i", 0.0473, 0.2294, 0.1049], ["C", "2i", 0.0717, 0.1994, 0.9789], ["C", "2i", 0.1018, 0.13, 0.7485], ["C", "2i", 0.1024, 0.8279, 0.196], ["C", "2i", 0.1169, 0.7941, 0.0814], ["C", "2i", 0.2116, 0.5313, 0.583], ["C", "2i", 0.2376, 0.1848, 0.3165], ["C", "2i", 0.2438, 0.237, 0.1666], ["C", "2i", 0.2753, 0.1612, 0.9205], ["C", "2i", 0.2762, 0.4002, 0.1228], ["C", "2i", 0.2898, 0.126, 0.8063], ["C", "2i", 0.3978, 0.4014, 0.2389], ["C", "2i", 0.422, 0.2437, 0.3459], ["H", "2i", 0.1133, 0.1026, 0.6594], ["H", "2i", 0.1169, 0.4863, 0.1063], ["H", "2i", 0.1533, 0.5663, 0.4827], ["H", "2i", 0.1638, 0.9961, 0.427], ["H", "2i", 0.2485, 0.8226, 0.2431], ["H", "2i", 0.2733, 0.7619, 0.0356], ["H", "2i", 0.2477, 0.4073, 0.6289], ["H", "2i", 0.3014, 0.4911, 0.2767], ["H", "2i", 0.3534, 0.5723, 0.5827], ["H", "2i", 0.3664, 0.4243, 0.0311], ["H", "2i", 0.3934, 0.159, 0.145], ["H", "2i", 0.4238, 0.1564, 0.9645], ["H", "2i", 0.4477, 0.0957, 0.7614], ["H", "2i", 0.4233, 0.8376, 0.6669], ["H", "2i", 0.4417, 0.5798, 0.7893], ["H", "2i", 0.5016, 0.1522, 0.5305], ["O", "2i", 0.0361, 0.5952, 0.6593], ["O", "2i", 0.0691, 0.8287, 0.5394], ["O", "2i", 0.1308, 0.7512, 0.8414], ["O", "2i", 0.2858, 0.0225, 0.3718], ["O", "2i", 0.4111, 0.2503, 0.4738]], "relaxed_in": "r²SCAN+rVV10", "starting_structure": "a measured one from the Crystallography Open Database"}, "ground_state": {"method": "r²SCAN+rVV10", "program": "dft", "energy_above_hull_meV_per_atom": 194, "band_gap_eV": 3.23, "magnetic_order": "none"}, "notes_on_the_results": {"notes": ["Spin–orbit coupling doesn't change the gap in r²SCAN on this structure, and so is taken not to change HSE06's.", "The remaining notes are on the crystal's structure and ground state.", "Its volume ends 6% smaller than in the measured structure from which it began. The calculation leaves out thermal and zero-point expansion."]}, "run_times": {"this_property": ["HSE06 single point with band energies (70 atoms, 12 k-points, bands at 8 k-points): 68 s on 32 vCPUs (Intel Xeon).", "r²SCAN single point, 2 runs (70 atoms): 12 s (24 k-points) and 35 s (72 k-points) on 16 vCPUs (Intel Xeon).", "r²SCAN single point with band energies, 2 runs (70 atoms, 24 k-points): 11 s (bands at 37 k-points) and 29 s (bands at 85 k-points) on 16 vCPUs.", "r²SCAN+SOC single point with band energies (70 atoms, 24 k-points, with a search for the band edges over many further k-points): 68 s on 16 vCPUs (Intel Xeon).", "Together these used 78 vCPU-minutes.", "Of these, the runs added for a study of the band edges with spin–orbit coupling (methods run: r²SCAN, r²SCAN+SOC) used 41 vCPU-minutes.", "A calculation may also rest on runs that weren't added for it."]}}